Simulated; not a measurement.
{"formula": "Pd2Pt2Cu3", "space_group": "C2/m", "property": "orbital make-up of the electronic states", "method": {"name": "r²SCAN, with Löwdin's projections of the states", "program": "our DFT code", "known_error": "In our tests on 61 crystals, our DFT code and VASP agreed within 0.05 eV on a centre and 1 point on a share nine times in ten, but another choice of orbitals often changes a share by 10 to 60% of itself, and typically moves a centre by 0.1 eV, or by 0.3 for an early metal's d and 0.7 for a metal's p."}, "notes": ["Our DFT code projects the states on free atoms' orbitals, made orthogonal by Löwdin's method, and our own script averages over energy, so counts and shares are approximate.", "A shell's centre is the mean energy of the middle 80% of its filled states, over all its element's atoms, and its marks are the means around their 10% and 90% points. Its count includes its share of the bonds, so a formally empty shell has one too.", "Energies are from the Fermi level, and states are counted down to −12 eV. A shell may have gaps between its marks, so its centre is a mean and needn't be a level. Weight in a distant band can pull a mark far out, and the centre too.", "Densities of states are of both spins, and are converged to about 5%, except beside narrow peaks and in dips. Those at the Fermi level are averaged over about 0.1 eV, so beside a steep edge they take in its tail.", "The rest of the states lies in shells that aren't named, such as most elements' outer s, or in no orbital, as between the atoms. Most metals' empty p shells aren't projected on, so their neighbours' counts and shares take in part of that weight.", "These states are calculated without spin–orbit coupling, which would split Pt 5d."], "structure": {"cell": {"a": 8.516, "b": 3.84, "c": 5.888, "beta": 97.35}, "sites": [["Pd", "4i", 0.1449, 0, 0.4215], ["Pt", "4i", 0.4317, 0, 0.2656], ["Cu", "2a", 0, 0, 0], ["Cu", "4i", 0.2784, 0, 0.8613]], "relaxed_in": "r²SCAN", "starting_structure": "a calculated one from the Alexandria database"}, "values": {"filled_shells": {"Pd 4d": {"electrons_per_atom": 9.3, "centre_eV": -2.79, "lower_mark_eV": -5.1, "upper_mark_eV": -0.6}, "Pt 5d": {"electrons_per_atom": 9.1, "centre_eV": -2.89, "lower_mark_eV": -5.1, "upper_mark_eV": -0.5}, "Cu 3d": {"electrons_per_atom": 9.7, "centre_eV": -2.33, "lower_mark_eV": -4.1, "upper_mark_eV": -0.9}}, "states_at_the_fermi_level_per_eV_per_atom": 0.82, "mean_states_per_eV_per_atom_in_ranges_from_the_fermi_level": {"−1.5 to 0 eV": 1.68, "−0.3 to 0 eV": 1.17, "0 to 0.3 eV": 0.55, "0 to 1.5 eV": 0.33}, "shares_at_the_fermi_level_percent": {"Pt 5d": 38, "Pd 4d": 34, "Cu 3d": 18, "the rest": 11}, "states_at_the_fermi_level_per_eV_per_atom_of_its_element": {"Pd 4d": 0.98, "Pt 5d": 1.08, "Cu 3d": 0.34}}, "ground_state": {"method": "r²SCAN", "program": "our DFT code", "energy_above_hull_meV_per_atom": 35, "magnetic_order": "none"}, "notes_on_the_results": {"notes": ["Within 1.5 eV of the Fermi level the density of states, per eV and atom and averaged over about 0.1 eV, is highest (2.33) at −1.45 eV. Within 1.5 eV of the Fermi level it is lowest (0.25) at +0.55 eV."]}, "run_times": {"this_property": ["Our DFT code, r²SCAN single point with density of states (7 atoms, 600 k-points, 3,971-point k-mesh for the density of states): 37 s on 16 vCPUs (AMD EPYC)."]}}